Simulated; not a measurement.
{"formula": "Sr2Cu2GaAlO7", "space_group": "Ima2", "property": "relaxed structure and formation energy", "method": {"name": "r²SCAN+U (U = 3 eV on Cu)", "program": "dft", "known_error": "On oxides, oxysalts and halides of mono- and divalent Cu in our tests, each left out of the fit of its elements' energies, it missed measured formation enthalpies by 0.02 eV per atom on average. Its competing phases and elements may have used any of our builds. Put on one zero, their energies agreed within 0.13 meV per atom in nine of ten, but about one magnetic run in fifty ended in another state."}, "notes": ["A learned potential took the relaxation's first steps, and DFT finished it. No distortion of lower symmetry was looked for, except any that an order of spins or orbitals brings, so the crystal may be unstable against one.", "The hull is built from a list of measured and predicted phases of these elements, in the same method. Most of those were relaxed by a learned potential and then loosely by DFT, which in a few left the potential's cell as it was.", "The energies of the metals with a U, and of O₂, F₂ and Cl₂, each have a shift that is fitted to measured formation enthalpies.", "A label such as O1 counts that element's sites, in the structure's order.", "Our list of phases has no other structure of this formula, so none was compared.", "The relaxed crystal is itself among the listed phases, one from the Materials Project.", "In our tests on ten oxides and oxychlorides of divalent Cu, the gap in r²SCAN with a U missed measured ones by 0.4 eV on average, and was from 1.0 too narrow to 0.4 too wide.", "r²SCAN+U can choose the wrong magnetic order, or give one to a crystal that really has none."], "caution": "Some of these results are doubtful; see the notes after them.", "values": {"formation_energy_eV_per_atom": -2.27, "energy_above_hull_meV_per_atom": 74, "band_gap_eV": 1.95, "gap_is_direct": false, "least_direct_gap_eV": 1.96, "density_g_per_cm3": 5.29, "volume_Å3_per_atom": 12.35, "magnetic_order": "antiferromagnetic", "kind_of_order_is_decided_in_this_method": true, "net_moment_μB_per_formula_unit": 0.0, "dimensions_of_bonding": 3, "is_polar": true, "nearest_neighbours_Å": {"Al–O": 1.82, "Ga–O": 1.84, "Cu–O": 1.95, "Sr–O": 2.45}, "neighbours": {"Sr": "7 O at 2.45 to 2.99 Å [1 more O at 3.18 Å]", "Cu": "5 O (4 at 1.95 to 1.97 and 1 at 2.59 Å) and 1 Cu at 2.73 Å", "Ga": "4 O (2 at 1.84, 1 at 1.88 and 1 at 1.89 Å) [GaO₄, with angles of 102, 107 and 140°]", "Al": "4 O at 1.82 Å [AlO₄ tetrahedron, angles 95 to 119°]", "O1": "2 Ga at 1.88 and 1.89 Å (120° apart) and 2 Sr at 2.45 Å", "O2 and O3": "1 Al at 1.82 Å, 2 Cu at 1.95 to 1.97 Å and 1 Sr at 2.54 Å", "O4": "1 Ga at 1.84 Å, 4 Sr at 2.49 to 2.99 Å and 1 Cu at 2.59 Å"}, "shortest_distances_of_other_pairs_Å": {"Cu–Al": 2.97, "Ga–Ga": 3.27, "Sr–Cu": 3.29, "Sr–Ga": 3.31, "Sr–Al": 3.39, "Sr–Sr": 3.65, "Al–Al": 3.76}, "lowest_mixture_of_other_formulas": [{"formula": "Sr3Al4O9", "space_group": "P-1", "share_of_atoms": 0.308, "formation_energy_eV_per_atom": -3.38, "structure_is_by_analogy": true}, {"formula": "Sr3Ga4O9", "space_group": "P-1", "share_of_atoms": 0.308, "formation_energy_eV_per_atom": -2.631, "structure_is_from": "the Materials Project"}, {"formula": "CuO", "space_group": "C2/c", "share_of_atoms": 0.231, "formation_energy_eV_per_atom": -0.813, "structure_is_from": "the Materials Project"}, {"formula": "SrCuO2", "space_group": "Cmcm", "share_of_atoms": 0.154, "formation_energy_eV_per_atom": -1.993, "structure_is_from": "the Materials Project"}], "energy_above_that_mixture_meV_per_atom": 74}, "structure": {"cell": {"a": 22.707, "b": 5.362, "c": 5.274}, "sites": [["Sr", "8c", 0.1492, 0.0143, 0], ["Cu", "8c", 0.0601, 0.5011, 0.009], ["Ga", "4b", 0.25, 0.5695, 0.9595], ["Al", "4a", 0, 0, 0.0087], ["O", "4b", 0.25, 0.6096, 0.604], ["O", "8c", 0.054, 0.1785, 0.1875], ["O", "8c", 0.0547, 0.677, 0.3327], ["O", "8c", 0.1738, 0.0329, 0.5209]], "relaxed_in": "r²SCAN+U (U = 3 eV on Cu)", "before_relaxation": {"source": "a calculated one from the Alexandria database", "space_group": "Ima2", "cell": {"a": 23.142, "b": 5.405, "c": 5.302}, "sites": [["Sr", "8c", 0.15, 0.0154, 0], ["Cu", "8c", 0.0583, 0.5014, 0.0091], ["Ga", "4b", 0.25, 0.5688, 0.9606], ["Al", "4a", 0, 0, 0.0084], ["O", "4b", 0.25, 0.6066, 0.6016], ["O", "8c", 0.0539, 0.1782, 0.187], ["O", "8c", 0.0548, 0.6763, 0.3335], ["O", "8c", 0.1746, 0.0348, 0.5232]]}}, "notes_on_the_results": {"notes": ["Through its 7 O, Sr shares edges with 4 Sr, 4 Cu, 2 Ga and 1 Al, and corners with 5 Sr and 2 Ga. Through its 5 O, Cu shares edges with 4 Sr, and corners with 4 Cu (Cu–O–Cu 146 to 147°), 1 Ga and 4 Al. Through its 4 O, Ga shares edges with 4 Sr, and corners with 4 Sr, 2 Cu and 2 Ga (Ga–O–Ga 120°). Through its 4 O, Al shares edges with 2 Sr, and corners with 8 Cu.", "The formation energy is relative to fcc Sr (ferromagnetic in r²SCAN, unlike the real metal; the moments lower that metal by about 8 meV per Sr atom), Cu's fitted energy, α-Ga, fcc Al and O₂'s fitted energy.", "Occupations of the d shells' natural orbitals, out of 1 for each spin, with U = 3 eV on Cu: Cu, majority 1.00 × 3, 0.98 × 2 and minority 1.00 × 3, 0.98, 0.41.", "The electrons with a U may settle in several states, and this is the lowest that a search found in this cell.", "The least direct gap lies at the zone-boundary point k = (0, 0.5, 0.5). Here k is in the reciprocal axes of the conventional cell."]}, "run_times": {"relaxation_and_ground_state": ["The learned potential PET-MAD, first guess at the structure, which DFT may not use (26 atoms): 16 s on 4 vCPUs (Intel Xeon).", "r²SCAN+U single point, 5 runs (26 atoms): from 23 s to 42 s (both of those: 36 k-points, spin-polarised) on 4 vCPUs (AMD EPYC), summing to 2.6 min.", "r²SCAN+U single point, 17 runs (spin-polarised): from 24 s (26 atoms, 100 k-points, light settings) to 81 s (52 atoms, 72 k-points, light settings) on 16 vCPUs (AMD EPYC), summing to 13 min.", "r²SCAN+U search for the lowest filling of the orbitals, 2 runs (26 atoms, 9 k-points, spin-polarised, light settings): 26 s to 5.9 min each on 4 vCPUs (AMD EPYC).", "r²SCAN+U relaxation, 2 runs (26 atoms, spin-polarised, 7 steps): 36 s (36 k-points) and 65 s (147 k-points) on 16 vCPUs (AMD EPYC).", "r²SCAN+U single point with band energies, 3 runs (26 atoms, 147 k-points, spin-polarised): from 52 s (bands at 24 k-points) to 79 s (bands at 84 k-points) on 16 vCPUs (AMD EPYC), summing to 3.1 min.", "Together these used 5.3 vCPU-hours."]}}